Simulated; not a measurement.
{"material": "amorphous In₈₈Zn₁₂ oxide", "nominal_atomic_percent": {"In": 36.07, "O": 59.02, "Zn": 4.92}, "how_its_cells_were_made": "The learned potential PET-MAD-S 1.6 cooled 6 melts of about 100 atoms (starting temperature 3100 to 3400 K) at 69 to 630 K/ps, with its pressure corrected to DFT's, to 45% of their starting temperature, and then to 300 K in a few ps. VASP, in r²SCAN+rVV10 without spin, then relaxed each glass's atoms and volume at 0 K. Springs kept the hot anions from pairing. So fast a quench leaves more disorder than a real glass has, and the composition may really crystallise or unmix.", "cell": "Number 6 of 6. One cell's values scatter about the glass's.", "atoms_in_the_cell": {"In": 36, "O": 59, "Zn": 5}, "structure": {"method": "A learned potential's quench, last relaxed in r²SCAN+rVV10 by our DFT code.", "cubic_cell_side_angstrom": 10.925, "positions_angstrom": {"In": [[9.78, 5.01, 6.21], [4.86, 4.5, 2.62], [6.74, 10.1, 8.82], [1.07, 10.41, 2.51], [6.8, 8.57, 6.03], [7.86, 2.42, 8.52], [8.98, 7.08, 8.66], [1.91, 3.24, 2.64], [5.53, 2.47, 0.14], [1.64, 10.37, 8.01], [9.71, 7.63, 3.78], [6.92, 0.94, 5.68], [9.6, 10.14, 6.74], [4.13, 6.72, 5.46], [5.39, 7.2, 10.84], [1.09, 7.37, 6.81], [0.79, 8.08, 10.57], [10.78, 2.05, 5.32], [10.73, 5.41, 1.21], [10.49, 3.96, 9.14], [10.08, 2.1, 1.22], [3.65, 9.93, 10.92], [4.05, 0.82, 2.65], [2.05, 1.79, 10.29], [2.94, 4.92, 10.18], [7.68, 5.04, 0.19], [6.97, 5.45, 5.04], [6.05, 5.56, 8.12], [3.95, 10.21, 5.43], [2.75, 7.05, 2.11], [4.64, 1.64, 8.17], [9.64, 10.84, 10.05], [6.17, 8.01, 2.9], [8.93, 10.81, 3.32], [8.0, 3.18, 3.16], [4.64, 3.1, 5.42]], "O": [[8.08, 8.74, 7.67], [3.26, 0.4, 9.12], [8.51, 0.39, 8.13], [0.07, 8.9, 7.66], [6.24, 1.22, 9.49], [2.6, 7.18, 4.16], [5.33, 7.47, 7.06], [3.86, 2.75, 1.87], [8.07, 1.38, 2.04], [5.38, 6.21, 3.73], [9.24, 4.0, 1.65], [0.68, 3.91, 5.64], [8.76, 1.69, 4.67], [10.51, 9.6, 3.89], [1.42, 6.15, 0.01], [9.49, 3.26, 7.43], [3.28, 2.4, 6.8], [3.24, 4.06, 4.13], [1.3, 5.26, 2.64], [6.3, 2.45, 6.93], [0.35, 0.45, 6.47], [6.21, 3.58, 4.09], [7.82, 9.98, 10.62], [1.66, 8.69, 1.43], [2.47, 0.44, 1.06], [8.06, 10.16, 5.27], [4.29, 6.22, 9.25], [5.07, 1.02, 4.56], [0.98, 3.12, 0.67], [7.03, 6.87, 1.26], [7.65, 9.41, 2.36], [5.22, 8.8, 4.62], [9.9, 7.24, 1.8], [9.8, 8.48, 10.12], [6.72, 3.95, 9.5], [2.49, 5.87, 6.62], [7.11, 6.66, 9.61], [2.81, 9.05, 6.77], [2.7, 10.73, 3.83], [7.73, 7.43, 4.46], [5.21, 0.45, 0.99], [10.67, 6.0, 7.92], [10.83, 6.66, 5.21], [5.22, 4.97, 6.26], [4.0, 5.65, 1.04], [5.15, 9.01, 9.68], [3.88, 2.99, 9.92], [10.28, 10.92, 1.29], [8.8, 4.7, 4.39], [9.56, 5.43, 10.29], [0.43, 1.84, 3.23], [2.4, 8.77, 9.49], [7.9, 5.85, 6.98], [5.61, 10.59, 6.97], [1.58, 3.69, 8.95], [4.48, 8.4, 1.47], [0.61, 0.42, 9.53], [6.49, 3.81, 1.4], [9.39, 2.26, 10.12]], "Zn": [[8.51, 8.28, 0.79], [7.01, 10.86, 1.16], [2.1, 3.95, 7.06], [3.94, 8.12, 8.31], [1.56, 5.48, 4.59]]}}, "density": {"method": "The volume that VASP's r²SCAN+rVV10 gave after the learned potential's quench.", "known_error": "It was 4% from the measured density (root mean square) in 45 oxide glasses and dense films.", "g_per_cm3": 6.88}, "thermal_conductivity": {"method": "Calculated by the harmonic theory of Allen and Feldman, in r²SCAN+rVV10 without spin, by our plane-wave PAW DFT code. That relaxed the cell's atoms again at its volume, to 0.003 eV/Å, and found its force constants by perturbation theory, at 500 eV and Γ. They were interpolated to 4×4×4 wavevectors, with the long-ranged forces of the Born charges. A mode's diffusivity sums its couplings to the others by the heat flux, and we gave that sum's delta function a Gaussian's standard deviation of 0.99 meV, which is four spacings of the lower half of the modes. The modes have Bose–Einstein statistics, and the structure is frozen at every temperature. Anharmonicity, the long free paths of sound waves, any electrons' heat and a film's interfaces are left out.", "known_error": "It usually reads low, and it failed its check on films. For about 55 bulk oxide glasses at room temperature, it gave a median 0.8 of the measured value, and 0.65 to 1.1 for eight in ten. About a quarter of those were measured as diffusivities, which we multiplied by our own heat capacities. For 19 oxide and nitride films the median was 0.8 too, but that range was 0.5 to 1.6, and it predicted the changes between one laboratory's films no better than assuming none. In–Zn and In–Ga–Zn oxides read 0.45 to 0.75, and no oxide of Hf or Zr could be checked. Other temperatures are nearly unchecked, and the cold values can be much lower still, as Si₃N₄'s was at 100 K.", "cautions": ["Some of these results are doubtful; see the notes after them."], "at_300_k_w_per_m_k": 0.833, "along_x_y_and_z_at_300_k_w_per_m_k": [0.86, 0.778, 0.861], "by_temperature_w_per_m_k": {"100 K": 0.466, "150 K": 0.616, "200 K": 0.718, "250 K": 0.786, "300 K": 0.833, "400 K": 0.888, "500 K": 0.917, "600 K": 0.934}, "notes_on_the_results": {"cautions": ["In this cell, the Bragg reflections are near or over our limit for a glass, so there may be some crystalline order."]}}, "dielectric_response": {"method": "Perturbation theory in r²SCAN+rVV10 by our DFT code, on a shifted 2×2×2 mesh, with the ions' part from the harmonic modes at Γ. One soft mode can dominate that part in a cell.", "known_error": "These weren't themselves checked against measurements. In 356 oxide cells both constants were a median 2% above those of a method in VASP, whose static constant erred by about 25% against measured oxides. That one was 1.6 to 1.8 times too high for five of nine films with much La or Zr, and only 0.4 to 0.6 of the four highest measured constants, those of Nb₂O₅, SrTa₂O₆, LaLuO₃ and a bismuth borate.", "electronic_dielectric_constant": 4.57, "static_dielectric_constant": 17.3, "mean_born_charges_e": {"In": 3.25, "O": -2.17, "Zn": 2.23}}, "notes_on_the_results": {"remarks": ["2 of the 6 melts showed Bragg peaks at first, and ended amorphous only when cooled again, faster."]}, "run_times": ["r²SCAN+rVV10 relaxation, perturbation theory with a field and Allen–Feldman sums in our DFT code (100 atoms): 863 s on 16 vCPUs (AMD EPYC)."]}